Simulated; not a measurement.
{"formula": "YPt2Zn", "space_group": "R-3m", "property": "Bader charges", "method": {"name": "r²SCAN, with Bader's analysis of the density", "program": "our DFT code", "known_error": "In our tests on over 100 crystals, our DFT code's and VASP's mean charges of an element differed by 0.01 e in the median, and by about 0.3 e at most, in perchlorates, where our DFT code's match a calculation with all the electrons."}, "notes": ["A Bader charge is not an oxidation state: in a salt it's usually smaller, and in an alloy it also counts how the atoms share the space.", "Our own script averages the atoms' charges, and gives any maximum of the density on a bond between two like atoms of a non-metal or metalloid to those atoms.", "Electrons between the atoms, as in an electride, count as an atom's unless the density has a maximum there.", "The values leave out spin–orbit coupling."], "structure": {"cell": {"a": 4.363, "c": 13.732}, "sites": [["Y", "3a", 0, 0, 0], ["Pt", "6c", 0, 0, 0.2142], ["Zn", "3b", 0, 0, 0.5]], "relaxed_in": "r²SCAN", "starting_structure": "a calculated one from the Alexandria database"}, "values": {"mean_charges_e": {"Y": 1.84, "Pt": -1.16, "Zn": 0.48}, "mean_basin_volumes_Å3": {"Y": 14.6, "Pt": 24.0, "Zn": 12.8}}, "ground_state": {"method": "r²SCAN", "program": "our DFT code", "energy_above_hull_meV_per_atom": 79, "magnetic_order": "none"}, "run_times": {"this_property": ["Our DFT code, r²SCAN single point with Bader charges (4 atoms, 2,700 k-points): 34 s on 4 vCPUs (Intel Xeon)."]}}